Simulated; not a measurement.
{"formula": "Sr2GaSnS5", "space_group": "Cmc2_1", "property": "Mössbauer parameters", "of": {"nucleus": "119Sn"}, "method": {"name": "r²SCAN", "program": "dft", "known_error": "In our tests its isomer shifts missed 27 measured ones by 0.12 mm/s on average, and its splittings were typically a quarter off, and too large for tin(II)."}, "notes": ["The parameters are for atoms at rest. Velocities are for the γ ray of 23.87 keV. The splitting has the sign of eQVzz, for the excited level's tabulated quadrupole moment Q of −132 mb (Stone, IAEA, INDC(NDS)-0833, 2021).", "The isomer shift is against CaSnO₃ or SnO₂, from the density at the nucleus by a straight line that is fitted to the measured shifts of 27 sites. How well it ranks similar crystals hasn't been tested.", "Spin–orbit coupling is left out, which can move the gradients at and beside Sn. In our tests it moved some heavy elements' by next to nothing, and Bi's in Bi₂Se₃ by over half."], "values": {"sites": {"Sn": {"isomer_shift_mm_per_s": 2.67, "quadrupole_splitting_mm_per_s": 0.44, "Vzz_1e21_V_per_m2": -5.16, "asymmetry": 0.39, "Vzz_axis": "towards a neighbouring S"}}}, "structure": {"cell": {"a": 3.917, "b": 17.713, "c": 12.367}, "sites": [["Sr", "4a", 0, 0.1116, 0], ["Sr", "4a", 0, 0.1269, 0.3598], ["Ga", "4a", 0, 0.4439, 0.248], ["Sn", "4a", 0, 0.2114, 0.6501], ["S", "4a", 0, 0.0391, 0.6467], ["S", "4a", 0, 0.2851, 0.004], ["S", "4a", 0, 0.319, 0.3046], ["S", "4a", 0, 0.3528, 0.6767], ["S", "4a", 0, 0.4965, 0.907]], "relaxed_in": "r²SCAN", "starting_structure": "a calculated one from the Alexandria database"}, "ground_state": {"method": "r²SCAN", "program": "dft", "energy_above_hull_meV_per_atom": 66, "magnetic_order": "none"}, "notes_on_the_results": {"notes": ["By Löwdin's projections, Sn's valence shell holds 1.53 s and 1.78 p electrons, of which the p orbital along the axis of Vzz holds 0.61 electrons, and the two across it 0.59 each on average. These counts move charge from anions to cations, so they compare only between sites with like neighbours, and to about 0.03 electron. In our tests an imbalance of under 0.2 electron followed the gradient poorly. In a few test crystals an s electron was worth about +3.6 mm/s of shift, and a p electron −0.4."]}, "run_times": {"this_property": ["r²SCAN single point with electric field gradients, 2 runs (18 atoms): 25 s (240 k-points) and 53 s (540 k-points) on 16 vCPUs (AMD EPYC).", "r²SCAN single point (18 atoms, 240 k-points): 38 s on 16 vCPUs (AMD EPYC).", "Together these used 31 vCPU-minutes."]}}